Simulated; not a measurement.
{"formula": "FeF2", "space_group": "P4_2/mnm", "property": "relaxed structure and ground state", "method": {"name": "optB88-vdW", "program": "VASP 6.6.1", "in_general": "The crystal is relaxed with density functional theory in VASP, a plane-wave PAW code, using optB88-vdW, a nonlocal van der Waals functional, with spin. DFT starts from a learned potential's guess (PET-MAD or PET-OMat) where that lies near the starting structure, and from the starting structure too where the guess goes far. A few collinear magnetic orders are tried wherever a moment survives, and the relaxation keeps the starting symmetry unless such an order lowers it. All this is at 0 K, for perfectly ordered crystals, without zero-point energy, spin–orbit coupling or a Hubbard U. VASP gives the energies, forces and stresses, and our own optimiser moves the atoms and the cell, with the stress corrected for the finite cutoff.", "caveats": ["This functional's exchange is a GGA's, which makes a magnetic insulator's gap far too narrow, or closes it. In our test rev-vdW-DF2 gave NiCl₂ 1.0 eV, where HSE06 gave 4.2."]}, "notes": ["This functional's exchange is a GGA's, which makes a magnetic insulator's gap far too narrow, or closes it. In our test rev-vdW-DF2 gave NiCl₂ 1.0 eV, where HSE06 gave 4.2."], "values": {"volume_Å3_per_atom": 12.21, "density_g_per_cm3": 4.25, "formation_energy_eV_per_atom": -2.098, "band_gap_eV": 0.44, "least_direct_gap_eV": 0.44, "magnetic_order": "antiferromagnetic", "net_spin_moment_μB_per_formula_unit": 0.0, "largest_atomic_spin_moment_μB": 3.3}, "structure": {"cell": {"a": 4.678, "c": 3.347}, "sites": [["Fe", "2a", 0, 0, 0], ["F", "4f", 0.2997, 0.2997, 0]], "relaxed_in": "optB88-vdW", "starting_structure": "a measured one from the Crystallography Open Database", "before_relaxation": {"space_group": "P4_2/mnm", "cell": {"a": 4.695, "c": 3.31}, "sites": [["Fe", "2a", 0, 0, 0], ["F", "4f", 0.301, 0.301, 0]]}}, "measured": ["Measured at an unlisted temperature: a = 4.695 Å and c = 3.310 Å (Baur and Khan, Acta Crystallographica B, 1971; COD 9007536). The relaxed volume is 0.4% larger. In the measured cell, the relaxed fractional coordinates put every atom within 0.01 Å of its measured place."], "notes_on_the_results": {"notes": ["Relaxed FeF₂: space group P4_2/mnm, 6 atoms in the primitive cell, 12.21 Å³ per atom, 4.25 g/cm³", "Neighbours: Fe has 6 F (2 at 1.98 and 4 at 2.13 Å) [FeF₆ octahedron, angles 77 to 103°]. F has 3 Fe (1 at 1.98 and 2 at 2.13 Å). The shortest Fe–Fe distance is 3.35 Å.", "Formation energy: −2.098 eV per atom, from ferromagnetic bcc Fe (space group Im-3m) and F₂ molecules.", "Magnetism: antiferromagnetic, with no net moment. Spins are parallel out to 3.35 Å, and opposed in all of the Fe–Fe pairs at 3.71 Å and in none at 4.68 Å. The spins form alternating (100) layers, 2.3 Å apart. The moments within atomic spheres, whose radii are about 0.4 of each atom's shortest bond and so grow with it, are Fe ±3.30 μB.", "This is the lowest state found from nine collinear starts. On the structure relaxed from parallel spins, rougher runs with fewer k-points give the states these energies in meV per Fe, by the share of Fe–Fe pairs that are opposed: this order (none at 3.37 Å, all at 3.71 Å and none at 4.68 Å), −53; none at 3.37 Å, half at 3.71 Å and all at 4.68 Å, −31; none at 3.37 Å, half at 3.71 Å and half at 4.68 Å, −27; all at 3.37 Å, half at 3.71 Å and half at 4.68 Å, −23; parallel, 0. With each relaxed and with the full k-points, this state lies 54 meV per Fe below parallel spins. The list leaves out further states, from −23 up.", "Band gap (optB88-vdW): 0.44 eV, direct, at A. The valence bands are as high at a point near k = (0.5, 0.5, 0.36), to within 0.01 eV. Here k is in the reciprocal axes of the conventional cell."]}, "run_times": {"this_calculation": ["VASP, optB88-vdW single point, 13 runs: from 18 s (6 atoms, 175 k-points, light settings) to 2.1 min (12 atoms, 64 k-points, spin-polarised, light settings) on 16 vCPUs, summing to 13 min.", "VASP, optB88-vdW single point (24 atoms, 32 k-points, spin-polarised, light settings): 5.2 min on 32 vCPUs (Intel Xeon).", "The learned potential PET-OMat, finite-difference Hessian to precondition DFT's relaxation, 2 runs (6 atoms): 7 to 8 s each on 4 vCPUs (AMD EPYC).", "VASP, optB88-vdW relaxation, 2 runs (6 atoms, 175 k-points, spin-polarised): 2.0 min (3 steps) and 2.2 min (4 steps) on 16 vCPUs (AMD EPYC).", "VASP, optB88-vdW single point with band energies (6 atoms, 300 k-points, bands at 309 k-points, spin-polarised): 2.5 min on 16 vCPUs (AMD EPYC).", "Together these used 8.0 vCPU-hours."]}}